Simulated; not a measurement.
{"formula": "Cd3BeTe4", "space_group": "I-42m", "property": "vacancy", "of": {"defect": "Cd vacancy", "site": ["Cd", "4d", 0, 0.5, 0.25], "charge": 0}, "method": {"name": "r²SCAN+rVV10 supercell, relaxed in a fixed cell", "program": "dft", "known_error": "In 25 pure metals the vacancy's energy was 0.3 eV from the measured one on average and up to 1.1 eV off, and five vacancies other than O's in compounds with a gap were 0.2 to 1.1 eV too low; no alloy or metallic compound was checked, and of magnetic compounds only two oxides, whose O vacancies were 0.3 and 0.9 eV too high."}, "notes": ["It is in a supercell of 64 atoms that repeats every 12.6 Å.", "In the compound the chemical potential of Cd is at most its element's, and wherever it is lower, the vacancy costs less by as much.", "This functional tends to spread holes that may really be localised, with a distortion and a deep level, and no starting structure was made to localise a single one.", "Only the neutral defect was calculated, though in a crystal with a gap a charged one may cost less.", "An element's sites are numbered in the order in which the structure lists them.", "The values leave out spin–orbit coupling.", "The remaining notes are on the crystal's structure and ground state.", "The gap in r²SCAN+rVV10 is typically 20 to 30% too narrow, by our tests.", "With spin–orbit coupling a gap in r²SCAN+rVV10 is usually too narrow, so it needn't be nearer the real one than the gap without."], "structure": {"cell": {"a": 6.305, "c": 12.496}, "sites": [["Cd", "2a", 0, 0, 0], ["Cd", "4d", 0, 0.5, 0.25], ["Be", "2b", 0, 0, 0.5], ["Te", "8i", 0.2248, 0.2248, 0.3857]], "relaxed_in": "r²SCAN+rVV10", "starting_structure": "a calculated one from the Alexandria database"}, "values": {"formation_energy_with_its_atom_put_in_its_element_eV": 2.74, "the_same_with_no_atom_moved_eV": 3.14, "element_as": "hcp Cd (space group P6_3/mmc)", "change_of_net_moment_muB": 0.0}, "ground_state": {"method": "r²SCAN+rVV10", "program": "dft", "energy_above_hull_meV_per_atom": 15, "magnetic_order": "none"}, "notes_on_the_results": {"notes": ["Of the sites that DFT relaxed, the cheapest is Cd2.", "Relaxing moves the nearest atoms: 4 Te by 0.27 Å inwards.", "The crystal's gap in r²SCAN+rVV10 is 1.68 eV, and the vacancy leaves 2.0 holes in the valence band or near it. Electrons or holes crowd the band of so small a cell, and an estimate of that, 0.07 eV, has been taken off the energy.", "A learned potential (PET-OMat) gave DFT its first guesses, and found no other low minimum by pushing the atoms around this vacancy. Four further starting structures for DFT had a new bond between two of the vacancy's anions. Those gave no clearly lower form. Also relaxed: Cd1 from its first guess, 0.02 eV higher (its largest move is Te's 0.25 Å); Cd2 from a starting structure with bonded anions, 0.11 eV higher (its largest move is Te's 1.34 Å and its shortest new contact is Te–Te at 2.85 Å); Cd2 from a starting structure with bonded anions, 0.41 eV higher (its largest move is Te's 0.81 Å and its shortest new contact is Te–Te at 2.87 Å); Cd1 from a starting structure with bonded anions, 0.47 eV higher. A hybrid might put the form with bonded anions lowest, since a functional without exact exchange favours holes that are spread out. HSE with 34.5% exact exchange and spin–orbit coupling puts the Te–Te pair of CdTe's Cd vacancy 0.52 eV under the tetrahedral form (Kavanagh et al., arXiv:2103.00984)."]}, "run_times": {"this_property": ["The learned potential PET-OMat, relaxations of a supercell with a vacancy (63 atoms, 2 defect positions): 27 s on 16 vCPUs (AMD EPYC).", "r²SCAN+rVV10 relaxation in a fixed cell, 7 runs (9 k-points): from 86 s (63 atoms, 4 steps) to 3.5 min (63 atoms, 10 steps) on 16 vCPUs (Intel Xeon), summing to 14 min.", "r²SCAN+rVV10 single point, 17 runs (63 atoms): from 22 s (16 k-points) to 4.0 min (9 k-points, spin-polarised) on 16 vCPUs, summing to 34 min.", "r²SCAN+rVV10 single point, 2 runs (8 atoms): 11 s (72 k-points) and 22 s (128 k-points) on 4 vCPUs (Intel Xeon).", "Together these used 13 vCPU-hours.", "Its runs, timed or not, include those on the perfect crystal, but not any shared ones behind its element's energy."]}}